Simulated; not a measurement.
{"title": "The residual resistivity of Ru (hcp) with Rh on sites of Ru, 6.2 for each 100 of all its sites", "composition, at.%": {"Ru": 93.8, "Rh": 6.2}, "the perfect crystal": "Ru (hcp), P6_3/mmc (194)", "series": ["The residual resistivity of Ru (hcp) with Rh on sites of Ru", "The residual resistivity of Ru (hcp) with defects, about 6 for each 100 of all the crystal's sites", "The residual resistivity of metals with Rh on sites of the host, about 6 for each 100 of all the crystal's sites"], "method": "The Kubo–Greenwood formula, summed by our own script on the levels and velocities of plane-wave PAW DFT in VASP 6.6.1, in r²SCAN, PBEsol and LDA, all on structures that PBEsol relaxed at 400 eV on 2×2×2 k-points. Each method has one self-consistent run on each cell, on 8 other inequivalent k-points, at 400 eV, with a Gaussian smearing of 0.1 eV and the PBE PAW datasets Ru and Rh. The runs have no spin, and no moments were tried. A periodic cell conducts perfectly by itself, so each one's conductivity, as a mean over directions, was summed with an added scattering rate η of 0.1 to 0.5 eV (a Lorentzian's half width), and fitted to 1/(ρ + aη) + cη. The result is the cells' mean ρ, and the extrapolation is our own. The atoms are at rest, so it leaves out phonons, as well as grain boundaries, surfaces, spin–orbit coupling and localisation beyond the cell.", "structures found by": "Three supercells of different shapes each had 192 Ru sites. In each, 12 random Ru atoms were replaced by Rh. Each cell was shaken and relaxed on the learned potential PET-MAD, and PBEsol then relaxed its atoms and its cell. The disorder is frozen in, and wasn't annealed. We didn't calculate whether the crystal would hold so much, or would hold it in this form, so a real film may instead have other defects, clusters or a second phase.", "our tests": "We compared about 680 of our results with about 3 defects for each 100 sites, in PBEsol, with the dilute limit by another method and program, which they needn't match exactly. In hosts with ample carriers, about 530 defects with no spin gave a median of 0.99 times that limit, with four fifths between 0.78 and 1.22 times, and all between 0.3 and 2.5. Another 70 weak scatterers, whose limit is under 5 µΩ·cm, gave 0.8 to 2.3 times, and 34 that were run with spin 0.2 to 1.9. In semimetals and other hosts with few carriers, 46 gave 0.1 to 3.3 times. That leaves out the cases that we call unresolved and ten whose guests lay in another place, and no larger amount was compared. The functionals share these errors, so their spread is no bound on them.", "lab check": "This method narrowly passed its lab check on crystals. r²SCAN (or PBEsol, for three with moments) was off by a factor of 1.32 on average, where our limit for passing is 1.35, against the measured residual resistivities of 21 crystals with 2 to 26% of vacancies or solutes. It gave 0.6 to 1.3 times the measured value, but 3.5 times for one nitride whose perfect crystal is unstable. It put in the right order all ten pairs that differ only in amount, and whose measured values differ by over 20%. None had interstitials or exchanged atoms, and none was of NiAl, TiN, Ru, Mo, Rh or Ir.", "doubts": ["The perfect crystal should give zero, but gives 0.27 µΩ·cm in r²SCAN, 0.28 µΩ·cm in PBEsol and 0.27 µΩ·cm in LDA, as the fit can take low transitions between a crystal's own bands for scattering. This value may be too high by about as much."], "the methods' range, as % of their mean": 4, "each element's rough share of the states at the Fermi level within the atoms' spheres, in r²SCAN, %": {"Ru": 94, "Rh": 6}, "the first cell": {"vectors, Å": [[5.373, -9.305, -8.475], [10.746, 0.0, 8.475], [-5.373, -9.305, 8.475]], "atoms, Å": [["Ru", 1.34, -14.73, 1.07], ["Ru", 2.69, -15.51, 3.18], ["Ru", 0.01, -12.41, 1.06], ["Ru", 1.35, -13.18, 3.17], ["Ru", 1.36, -13.19, 7.43], ["Ru", -1.34, -10.08, 5.29], ["Ru", 0.0, -10.84, 7.43], ["Ru", -2.68, -7.76, 5.29], ["Ru", -1.34, -8.54, 7.42], ["Ru", 2.69, -17.06, 1.07], ["Ru", 4.03, -17.84, 3.18], ["Ru", 4.03, -14.73, 5.3], ["Ru", 5.37, -15.5, 7.41], ["Ru", 2.68, -12.41, 1.05], ["Ru", 4.03, -13.19, 3.19], ["Ru", 2.69, -12.41, 5.29], ["Ru", 4.03, -13.18, 7.42], ["Ru", 1.34, -10.08, 1.08], ["Ru", 2.69, -10.86, 3.18], ["Ru", 1.34, -10.08, 5.3], ["Ru", 2.68, -10.86, 7.4], ["Ru", 1.34, -10.09, 9.54], ["Ru", 2.69, -10.85, 11.67], ["Ru", 0.0, -7.76, 1.08], ["Ru", 1.34, -8.52, 3.18], ["Ru", 0.0, -7.76, 5.3], ["Ru", 1.35, -8.53, 7.42], ["Ru", 0.0, -7.76, 9.53], ["Ru", 1.34, -8.53, 11.65], ["Ru", -1.34, -5.43, 5.3], ["Ru", 0.01, -6.2, 7.42], ["Ru", 4.03, -14.74, 1.07], ["Ru", 5.38, -15.51, 3.18], ["Ru", 2.68, -12.41, -3.16], ["Ru", 4.03, -13.19, -1.07], ["Ru", 6.72, -14.74, 5.3], ["Ru", 8.07, -15.51, 7.41], ["Ru", 6.72, -13.18, 3.19], ["Ru", 5.37, -12.41, 5.3], ["Ru", 6.71, -13.19, 7.41], ["Ru", 5.38, -12.41, 9.53], ["Ru", 6.71, -13.18, 11.65], ["Ru", 4.03, -10.08, -3.19], ["Ru", 4.03, -10.07, 1.07], ["Ru", 5.37, -10.85, 3.19], ["Ru", 4.03, -10.08, 5.3], ["Ru", 5.38, -10.86, 7.4], ["Ru", 5.38, -10.86, 11.66], ["Ru", 2.69, -7.75, -3.19], ["Ru", 4.04, -8.53, -1.06], ["Ru", 2.69, -7.76, 1.07], ["Ru", 4.03, -8.52, 3.18], ["Ru", 2.68, -7.76, 5.3], ["Ru", 4.03, -8.52, 7.41], ["Ru", 2.68, -7.74, 9.53], ["Ru", 4.03, -8.53, 11.67], ["Ru", 8.06, -17.06, 5.3], ["Ru", 9.4, -17.84, 7.41], ["Ru", 1.34, -5.43, 1.07], ["Ru", 2.69, -6.2, 3.18], ["Ru", 1.34, -5.43, 5.3], ["Ru", 2.68, -6.2, 7.41], ["Ru", 6.73, -14.74, 1.06], ["Ru", 8.06, -15.51, 3.18], ["Ru", 0.0, -3.1, 1.05], ["Ru", 1.35, -3.87, 3.18], ["Ru", 5.38, -12.41, -3.18], ["Ru", 6.72, -13.19, -1.07], ["Ru", 9.4, -14.73, 9.53], ["Ru", 0.0, -15.51, 3.18], ["Ru", 8.06, -12.41, 5.3], ["Ru", 9.41, -13.18, 7.42], ["Ru", 8.06, -12.41, 9.53], ["Ru", -1.34, -13.18, 3.16], ["Ru", 6.71, -10.07, 1.07], ["Ru", 8.06, -10.86, 3.19], ["Ru", 6.72, -10.08, 5.3], ["Ru", 8.06, -10.85, 7.42], ["Ru", 6.72, -10.08, 9.54], ["Ru", 8.06, -10.86, 11.65], ["Ru", 6.72, -10.08, 13.77], ["Ru", -2.68, -10.87, 7.41], ["Ru", 5.37, -7.76, -3.19], ["Ru", 6.71, -8.53, -1.06], ["Ru", 5.37, -7.76, 1.07], ["Ru", 6.72, -8.53, 3.18], ["Ru", 5.37, -7.75, 5.3], ["Ru", 6.72, -8.53, 7.42], ["Ru", 5.37, -7.75, 9.54], ["Ru", 6.72, -8.53, 11.65], ["Ru", 5.37, -7.75, 13.77], ["Ru", -4.03, -8.54, 7.41], ["Ru", 4.02, -5.43, -3.19], ["Ru", 4.03, -5.43, 1.08], ["Ru", 5.37, -6.21, 3.18], ["Ru", 4.03, -5.43, 5.3], ["Ru", 5.38, -6.2, 7.41], ["Ru", 4.03, -5.43, 9.53], ["Ru", 5.37, -6.2, 11.66], ["Ru", 9.4, -14.73, 5.3], ["Ru", 10.74, -15.51, 7.42], ["Ru", -2.69, -12.41, 5.29], ["Ru", 4.01, -3.88, -1.05], ["Ru", 2.69, -3.1, 1.06], ["Ru", 4.02, -3.87, 3.18], ["Ru", 2.68, -3.1, 5.3], ["Ru", 4.03, -3.88, 7.42], ["Ru", 8.06, -12.41, 1.06], ["Ru", 9.41, -13.18, 3.18], ["Ru", 1.34, -0.78, 1.06], ["Ru", 2.69, -1.55, 3.18], ["Ru", 6.72, -10.08, -3.19], ["Ru", 8.06, -10.86, -1.07], ["Ru", 0.0, -17.06, 1.06], ["Ru", 6.72, -8.54, -5.3], ["Ru", 10.75, -12.41, 5.3], ["Ru", 1.33, -13.18, -1.06], ["Ru", 10.75, -10.86, 3.19], ["Ru", 9.41, -10.08, 5.3], ["Ru", 10.75, -10.87, 7.42], ["Ru", 9.4, -10.08, 9.53], ["Ru", 0.0, -10.86, 3.17], ["Ru", 8.05, -7.75, -3.19], ["Ru", 8.05, -7.75, 1.07], ["Ru", 9.4, -8.52, 3.19], ["Ru", 8.06, -7.75, 5.3], ["Ru", 9.4, -8.53, 7.41], ["Ru", 8.06, -7.76, 9.53], ["Ru", -1.34, -8.53, 3.18], ["Ru", 1.35, -14.74, 5.28], ["Ru", 8.06, -6.2, -1.06], ["Ru", 6.73, -5.43, 1.06], ["Ru", 8.06, -6.21, 3.18], ["Ru", 6.72, -5.43, 5.31], ["Ru", 8.05, -6.2, 7.42], ["Ru", 6.71, -5.43, 9.54], ["Ru", 8.06, -6.21, 11.65], ["Ru", 12.09, -14.73, 5.28], ["Ru", 5.37, -3.1, 1.04], ["Ru", 5.37, -3.1, 5.31], ["Ru", 6.71, -3.87, 7.42], ["Ru", 10.74, -12.41, 1.06], ["Ru", 12.08, -13.18, 3.18], ["Ru", -1.34, -10.08, 9.53], ["Ru", 5.37, -1.55, 3.18], ["Ru", 9.4, -10.08, -3.19], ["Ru", 10.74, -10.86, -1.07], ["Ru", 12.09, -10.09, 5.28], ["Ru", 2.68, -10.85, -1.06], ["Ru", 10.75, -7.74, 1.07], ["Ru", 12.09, -8.54, 3.18], ["Ru", 10.74, -7.75, 5.27], ["Ru", 9.4, -5.43, 1.06], ["Ru", 10.75, -6.2, 3.18], ["Ru", 9.4, -5.42, 5.28], ["Ru", 9.4, -5.43, 9.53], ["Ru", 0.0, -6.21, 3.18], ["Ru", 2.68, -12.41, 9.52], ["Ru", 9.41, -3.87, 3.18], ["Ru", 8.06, -3.1, 5.31], ["Ru", 9.4, -3.88, 7.41], ["Ru", 8.06, -3.1, 9.53], ["Ru", 6.72, -0.78, 5.3], ["Ru", 8.07, -1.56, 7.41], ["Ru", 12.09, -10.09, 1.05], ["Ru", 13.42, -10.85, 3.18], ["Ru", 5.38, -17.06, 5.28], ["Ru", 12.09, -8.52, -1.06], ["Ru", 13.43, -7.76, 1.06], ["Ru", 4.03, -8.53, -5.3], ["Ru", 6.71, -14.74, 9.53], ["Ru", 13.43, -6.2, 3.18], ["Ru", 12.09, -5.43, 5.29], ["Ru", 2.69, -6.2, -1.06], ["Ru", 10.75, -3.1, 5.3], ["Ru", 1.35, -3.87, -1.06], ["Ru", 4.03, -10.08, 13.77], ["Ru", 10.75, -1.54, 7.42], ["Ru", 14.77, -10.08, 1.06], ["Ru", 5.38, -10.85, -5.3], ["Rh", 0.0, -12.41, 5.3], ["Rh", 5.37, -12.41, 1.07], ["Rh", 5.37, -10.86, -1.07], ["Rh", 4.03, -10.08, 9.53], ["Rh", 5.37, -6.2, -1.06], ["Rh", 9.4, -10.08, 1.07], ["Rh", 9.41, -8.53, -1.07], ["Rh", 2.69, -15.51, -1.06], ["Rh", 6.72, -3.88, 3.18], ["Rh", 1.34, -8.54, -1.06], ["Rh", 10.75, -6.2, 7.41], ["Rh", -1.34, -3.88, 3.18]]}, "run_times": ["relaxations with the learned potential PET-MAD, and not DFT, 4 runs (192 atoms): 30 to 36 s each on 4 vCPUs (AMD EPYC).", "PBEsol relaxation, in VASP, 4 runs (192 atoms): 1,174 to 1,959 s each on 32 vCPUs (AMD EPYC).", "r²SCAN single point with optical matrix elements, in VASP, 6 runs (192 atoms): 1,785 to 3,545 s each on 32 vCPUs (AMD EPYC, Intel Xeon).", "PBEsol single point with optical matrix elements, in VASP, 6 runs (192 atoms): 1,512 to 3,004 s each on 32 vCPUs (AMD EPYC, Intel Xeon).", "LDA single point with optical matrix elements, in VASP, 6 runs (192 atoms): 1,665 to 3,692 s each on 32 vCPUs (AMD EPYC)."]}